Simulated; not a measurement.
{"formula": "BaRu2O8", "space_group": "C2/m", "property": "Bader charges", "method": {"name": "r²SCAN, with Bader's analysis of the density", "program": "our DFT code", "known_error": "In our tests on over 100 crystals, our DFT code's and VASP's mean charges of an element differed by 0.01 e in the median, and by about 0.3 e at most, in perchlorates, where our DFT code's match a calculation with all the electrons."}, "notes": ["Sites are numbered by element in the order of the structure's list, and are given only where an element's atoms differ by 0.05 e or more.", "A Bader charge is not an oxidation state: in a salt it's usually smaller, and in an alloy it also counts how the atoms share the space.", "Our own script averages the atoms' charges, and gives any maximum of the density on a bond between two like atoms of a non-metal or metalloid to those atoms.", "Electrons between the atoms, as in an electride, count as an atom's unless the density has a maximum there.", "The remaining notes are on the crystal's structure and ground state.", "Without a U, r²SCAN can turn an insulating oxide or halide with moments into a metal.", "r²SCAN can give a metal moments that are too large, or that the real one lacks, and can choose the wrong order."], "caution": "The crystal's structure or ground state is in some doubt; see the notes after the results.", "structure": {"cell": {"a": 10.806, "b": 5.318, "c": 6.742, "beta": 111.63}, "sites": [["Ba", "2a", 0, 0, 0], ["Ru", "4i", 0.2115, 0, 0.694], ["O", "4i", 0.1666, 0, 0.4193], ["O", "4i", 0.3828, 0, 0.8186], ["O", "8j", 0.1442, 0.2507, 0.7802]], "relaxed_in": "r²SCAN", "starting_structure": "a calculated one from the Alexandria database"}, "values": {"mean_charges_e": {"Ba": 1.72, "Ru": 2.26, "O": -0.78}, "charges_of_unlike_sites_e": {"O1": -0.85, "O2": -0.79, "O3": -0.74}, "mean_basin_volumes_Å3": {"Ba": 24.2, "Ru": 11.4, "O": 16.2}}, "ground_state": {"method": "r²SCAN", "program": "our DFT code", "energy_above_hull_meV_per_atom": 100, "magnetic_order": "ferromagnetic", "kind_of_order_is_decided_in_this_method": false}, "notes_on_the_results": {"notes": ["The remaining notes are on the crystal's structure and ground state.", "The magnetic order is undecided, since the lowest states are too close to rank with confidence.", "The ground state leaves out spin–orbit coupling, which is strong on Ru, and can change or remove the moments, and with them the order and any gap."]}, "run_times": {"this_property": ["Our DFT code, r²SCAN single point with Bader charges (11 atoms, 540 k-points, spin-polarised): 27 s on 16 vCPUs (AMD EPYC)."]}}